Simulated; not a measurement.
{"material": "amorphous LaPO₄ on Ge", "family": "amorphous insulators on silicon, germanium and other cubic channels", "design": {"channel": "Ge", "host": "La", "guest": "P", "share": 0.5, "nitrogen": 0}, "what": "one periodic stack of amorphous LaPO₄ and Ge(001), with two interfaces", "formula": "La21Ge88O100P21", "method": "A stack is periodic, with two abrupt interfaces on Ge(001), and has no native oxide, interlayer, hydrogen or fixed charge. The insulator has just enough extra anions to take the electrons of the faces' cut bonds. The insulator was melted and quenched between the faces by the learned potential PET-MAD, with every mass set to 25 u, under restraints that keep the channel whole, its back bonds free of anions, the anions apart and the film unpolarised. Then r²SCAN relaxed it for up to about eight steps at one k-point, with the channel's inner planes held, and lined up the two sides by the potentials at their atoms. The insulator's edges are medians over 6 cells of the glass alone, which PET-MAD quenched and r²SCAN relaxed. They are from PBE0 with 1/ε∞ of exact exchange, in one snapshot of PET-MAD's zero-point and 300 K vibrations. The channel's edges are HSE06's at r²SCAN's lattice, with the valence edge raised as spin–orbit coupling raises r²SCAN's. The code is our DFT code, but for the channel's lattice and spin–orbit shift and the glass's ε∞, which are VASP's.", "check_against_measurements": {"summary": "This method failed its check, against internal photoemission from one group on 12 channels and photoemission from seven groups on silicon. Between channels, a change in the insulator's conduction edge over the channel's valence edge was 0.68 eV off (root mean square), where 0.5 was allowed and predicting no change gives 0.70. A change of insulator was 0.69 eV off for electrons, against 0.64, and 0.87 for holes, against 0.92. Without silica, both were about twice as far off as predicting no change. Against internal photoemission, the conduction edges of insulators other than silica lay 0.5 eV too low on silicon, on average, and 0.5 eV too high on germanium. Barriers for holes were 0.7 eV too high on average, and Al₂O₃'s and HfO₂'s on silicon 0.9 to 2.3 eV too high. Nine of the alloy channels weren't compared, SiGe among them. The channel's gap, which the barrier for electrons subtracts, is unchecked, as are the density, the permittivity and the bonds.", "properties": {}}, "caveats": ["The potential feels no long-range field, and it sets where the ions near the interface end up, and so the interface's dipole. Melting eight pairs again in r²SCAN moved their mean barriers by up to 0.7 eV, and the standard errors leave that out.", "A stack has a gap if r²SCAN gives it over 0.3 eV at its one k-point. The others are averaged in, and the mean is unsound if they are the majority.", "By our own rule, a cell is partly crystallised if its cations' strongest Bragg peak is over half a perfect crystal's. Glassy ones have 0.15 to 0.4 of it, and some lie between.", "The hybrid's gaps of these glasses can miss those of real films by about 2 eV either way. Silica's is 9.9 eV against a measured 8.9 (Afanas'ev and Stesmans, 2000)."], "against_photoemission": "This very pair wasn't compared. In the check's Hf₂La₂O₇ on Ge, the insulator's conduction edge over the channel's valence edge is 0.71 eV above one group's measured value, and the barrier for holes is 0.65 eV below what follows from that group's gap of the insulator. This design may miss by another amount.", "this_stack": {"electron_barrier_ev": 3.919, "hole_barrier_ev": 2.957, "r2scan_gap_at_one_k_point_ev": 0.985}, "mean_of_all_stacks": {"electron_barrier_ev": 3.884, "hole_barrier_ev": 2.993, "percent_with_a_gap": 90.0}, "partly_crystallised": false, "strongest_bragg_peak_of_the_cations": 0.251, "mean_atom_of_the_channel_faces": {"bonds_to_insulator_anions": 2.062, "bonds_to_insulator_cations": 0.0, "bonds_along_the_face": 0.0, "share_with_under_four_bonds": 0.0}, "largest_force_left_ev_angstrom": 0.23, "quench_ps": 14.4, "structure_from_learned_potential": {"lattice_angstrom": [[11.361, 0.0, 0.0], [0.0, 11.361, 0.0], [0.0, 0.0, 32.351]], "sites_fractional": [["Ge", 0.0254, 0.0281, 0.4349], ["Ge", 0.2429, 0.2254, 0.4425], ["Ge", 0.0382, 0.5226, 0.4385], ["Ge", 0.2338, 0.7341, 0.4384], ["Ge", 0.5506, 0.0256, 0.4402], ["Ge", 0.7399, 0.24, 0.4271], ["Ge", 0.5343, 0.5315, 0.4417], ["Ge", 0.7486, 0.7454, 0.4354], ["Ge", 0.1378, 0.3728, 0.3971], ["Ge", 0.3841, 0.1183, 0.3993], ["Ge", 0.1271, 0.8748, 0.3954], ["Ge", 0.3862, 0.6331, 0.3979], ["Ge", 0.619, 0.3836, 0.3933], ["Ge", 0.8841, 0.1278, 0.39], ["Ge", 0.6355, 0.8807, 0.3927], ["Ge", 0.8879, 0.6254, 0.3962], ["Ge", 0.0083, 0.2582, 0.3506], ["Ge", 0.2556, 0.9997, 0.3529], ["Ge", 0.0015, 0.7536, 0.3511], ["Ge", 0.2598, 0.5035, 0.3535], ["Ge", 0.496, 0.2508, 0.3523], ["Ge", 0.7571, 0.002, 0.3491], ["Ge", 0.5032, 0.7556, 0.3516], ["Ge", 0.7549, 0.5028, 0.352], ["Ge", 0.125, 0.125, 0.3073], ["Ge", 0.375, 0.375, 0.3073], ["Ge", 0.125, 0.625, 0.3073], ["Ge", 0.375, 0.875, 0.3073], ["Ge", 0.625, 0.125, 0.3073], ["Ge", 0.875, 0.375, 0.3073], ["Ge", 0.625, 0.625, 0.3073], ["Ge", 0.875, 0.875, 0.3073], ["Ge", 0.0, 0.0, 0.2634], ["Ge", 0.25, 0.25, 0.2634], ["Ge", 0.0, 0.5, 0.2634], ["Ge", 0.25, 0.75, 0.2634], ["Ge", 0.5, 0.0, 0.2634], ["Ge", 0.75, 0.25, 0.2634], ["Ge", 0.5, 0.5, 0.2634], ["Ge", 0.75, 0.75, 0.2634], ["Ge", 0.125, 0.375, 0.2195], ["Ge", 0.375, 0.125, 0.2195], ["Ge", 0.125, 0.875, 0.2195], ["Ge", 0.375, 0.625, 0.2195], ["Ge", 0.625, 0.375, 0.2195], ["Ge", 0.875, 0.125, 0.2195], ["Ge", 0.625, 0.875, 0.2195], ["Ge", 0.875, 0.625, 0.2195], ["Ge", 0.0, 0.25, 0.1756], ["Ge", 0.25, 0.0, 0.1756], ["Ge", 0.0, 0.75, 0.1756], ["Ge", 0.25, 0.5, 0.1756], ["Ge", 0.5, 0.25, 0.1756], ["Ge", 0.75, 0.0, 0.1756], ["Ge", 0.5, 0.75, 0.1756], ["Ge", 0.75, 0.5, 0.1756], ["Ge", 0.125, 0.125, 0.1317], ["Ge", 0.375, 0.375, 0.1317], ["Ge", 0.125, 0.625, 0.1317], ["Ge", 0.375, 0.875, 0.1317], ["Ge", 0.625, 0.125, 0.1317], ["Ge", 0.875, 0.375, 0.1317], ["Ge", 0.625, 0.625, 0.1317], ["Ge", 0.875, 0.875, 0.1317], ["Ge", 0.9968, 0.0014, 0.0874], ["Ge", 0.2505, 0.2534, 0.0846], ["Ge", 0.9987, 0.5023, 0.0845], ["Ge", 0.2475, 0.7544, 0.0882], ["Ge", 0.4921, 0.0059, 0.0871], ["Ge", 0.7512, 0.2495, 0.0859], ["Ge", 0.497, 0.5052, 0.085], ["Ge", 0.7554, 0.745, 0.0856], ["Ge", 0.1279, 0.3809, 0.0398], ["Ge", 0.3732, 0.1313, 0.0372], ["Ge", 0.1215, 0.8778, 0.0441], ["Ge", 0.3722, 0.6408, 0.0431], ["Ge", 0.6243, 0.3764, 0.0414], ["Ge", 0.8878, 0.1324, 0.0412], ["Ge", 0.624, 0.8782, 0.049], ["Ge", 0.8827, 0.6288, 0.0352], ["Ge", 0.0117, 0.2574, 0.9903], ["Ge", 0.2087, 0.0305, 0.9994], ["Ge", 0.0289, 0.7472, 0.9913], ["Ge", 0.2406, 0.5265, 0.9981], ["Ge", 0.5263, 0.2351, 0.9924], ["Ge", 0.7325, 0.0151, 0.0065], ["Ge", 0.5026, 0.7703, 0.0006], ["Ge", 0.7784, 0.465, 0.996], ["O", 0.7452, 0.2479, 0.636], ["P", 0.2113, 0.8084, 0.8208], ["O", 0.2789, 0.3263, 0.7397], ["O", 0.3431, 0.8036, 0.8259], ["La", 0.2992, 0.4738, 0.8152], ["P", 0.33, 0.2713, 0.5349], ["O", 0.3328, 0.2703, 0.4849], ["O", 0.4426, 0.9488, 0.6997], ["O", 0.9002, 0.4384, 0.7278], ["P", 0.1355, 0.0912, 0.6542], ["O", 0.3565, 0.7913, 0.9162], ["O", 0.7911, 0.4377, 0.518], ["O", 0.1117, 0.0251, 0.6136], ["O", 0.526, 0.2733, 0.9389], ["O", 0.2906, 0.2527, 0.8127], ["O", 0.99, 0.4649, 0.4868], ["P", 0.763, 0.5324, 0.9023], ["P", 0.9712, 0.5092, 0.6092], ["O", 0.418, 0.987, 0.6248], ["O", 0.5664, 0.7813, 0.5416], ["O", 0.5181, 0.5988, 0.6019], ["O", 0.2883, 0.8175, 0.4815], ["O", 0.25, 0.0211, 0.6745], ["P", 0.7634, 0.9801, 0.9167], ["La", 0.6322, 0.4619, 0.8171], ["O", 0.6502, 0.6389, 0.4568], ["La", 0.5741, 0.1541, 0.6067], ["P", 0.6256, 0.7654, 0.7492], ["O", 0.989, 0.6182, 0.8284], ["O", 0.4414, 0.2145, 0.5511], ["O", 0.6555, 0.1406, 0.9853], ["O", 0.9497, 0.2864, 0.6625], ["O", 0.533, 0.9311, 0.4845], ["P", 0.2504, 0.2191, 0.7687], ["P", 0.5852, 0.4966, 0.6259], ["O", 0.0604, 0.3246, 0.9397], ["O", 0.3101, 0.486, 0.9528], ["O", 0.1864, 0.9065, 0.7889], ["O", 0.4423, 0.9068, 0.9756], ["O", 0.3817, 0.7088, 0.6598], ["O", 0.0996, 0.5078, 0.7694], ["P", 0.8885, 0.3739, 0.4961], ["P", 0.3885, 0.0333, 0.6682], ["O", 0.8827, 0.4015, 0.6016], ["P", 0.8123, 0.3535, 0.7483], ["O", 0.7066, 0.4871, 0.9451], ["O", 0.6296, 0.4203, 0.5899], ["O", 0.1772, 0.6889, 0.7958], ["O", 0.5072, 0.4912, 0.492], ["La", 0.0959, 0.614, 0.8983], ["O", 0.0035, 0.7708, 0.479], ["O", 0.6817, 0.5584, 0.6511], ["La", 0.0164, 0.8054, 0.6072], ["P", 0.1049, 0.2865, 0.8957], ["O", 0.9703, 0.9906, 0.8372], ["O", 0.6668, 0.6, 0.8787], ["O", 0.1814, 0.7132, 0.6326], ["P", 0.8733, 0.2733, 0.625], ["O", 0.8776, 0.5931, 0.9104], ["O", 0.7387, 0.9229, 0.9601], ["O", 0.4056, 0.0111, 0.9067], ["O", 0.1358, 0.8144, 0.8594], ["P", 0.052, 0.6216, 0.7874], ["O", 0.6644, 0.0586, 0.9011], ["O", 0.5944, 0.1593, 0.7598], ["O", 0.2112, 0.2024, 0.8982], ["O", 0.8369, 0.2247, 0.7358], ["O", 0.6627, 0.7733, 0.7025], ["La", 0.419, 0.2102, 0.8778], ["La", 0.8317, 0.8627, 0.815], ["O", 0.9404, 0.2646, 0.5144], ["O", 0.6144, 0.2488, 0.8335], ["O", 0.9801, 0.5292, 0.6564], ["O", 0.9161, 0.1819, 0.5943], ["La", 0.6397, 0.5685, 0.5363], ["O", 0.0201, 0.8083, 0.9417], ["O", 0.7997, 0.8838, 0.887], ["La", 0.5485, 0.822, 0.6413], ["O", 0.472, 0.4555, 0.7739], ["O", 0.2122, 0.747, 0.7097], ["O", 0.7389, 0.0771, 0.8103], ["O", 0.1299, 0.1238, 0.4608], ["O", 0.2731, 0.5955, 0.869], ["O", 0.3191, 0.1128, 0.7537], ["O", 0.8619, 0.337, 0.9768], ["La", 0.4427, 0.5866, 0.9108], ["O", 0.6476, 0.8923, 0.7667], ["O", 0.3856, 0.9116, 0.5406], ["O", 0.1667, 0.8944, 0.5424], ["La", 0.096, 0.3837, 0.6991], ["P", 0.525, 0.9043, 0.5318], ["La", 0.0544, 0.9879, 0.9027], ["P", 0.2546, 0.6801, 0.6725], ["O", 0.1623, 0.6047, 0.455], ["O", 0.8673, 0.0683, 0.9252], ["O", 0.6533, 0.1359, 0.4562], ["O", 0.7133, 0.6795, 0.7697], ["O", 0.891, 0.9607, 0.7541], ["O", 0.0397, 0.0586, 0.6849], ["O", 0.1307, 0.3991, 0.8717], ["O", 0.9363, 0.7954, 0.671], ["P", 0.6175, 0.1362, 0.8067], ["P", 0.2754, 0.8282, 0.53], ["O", 0.4349, 0.1595, 0.6705], ["O", 0.5531, 0.6776, 0.9633], ["O", 0.9158, 0.6184, 0.5896], ["O", 0.1718, 0.2179, 0.6521], ["O", 0.4981, 0.4255, 0.6525], ["O", 0.4594, 0.4231, 0.8603], ["La", 0.4148, 0.9343, 0.7752], ["O", 0.9476, 0.9868, 0.4819], ["O", 0.8257, 0.3574, 0.7956], ["O", 0.8417, 0.3421, 0.4512], ["O", 0.5846, 0.9963, 0.5577], ["La", 0.0478, 0.1062, 0.5459], ["La", 0.8345, 0.6304, 0.698], ["P", 0.3676, 0.9117, 0.9346], ["O", 0.9812, 0.698, 0.7566], ["O", 0.2916, 0.7091, 0.5495], ["La", 0.7399, 0.2483, 0.9197], ["O", 0.2395, 0.9515, 0.9509], ["O", 0.0936, 0.1156, 0.9753], ["O", 0.1262, 0.6246, 0.9765], ["O", 0.3208, 0.3997, 0.5482], ["La", 0.7418, 0.0399, 0.7138], ["O", 0.6881, 0.398, 0.7375], ["O", 0.2188, 0.2029, 0.546], ["La", 0.2968, 0.5452, 0.5952], ["P", 0.9193, 0.8545, 0.4982], ["O", 0.1159, 0.2053, 0.7648], ["O", 0.7902, 0.8254, 0.4822], ["La", 0.4887, 0.335, 0.7205], ["O", 0.0924, 0.4802, 0.5924], ["La", 0.0613, 0.8871, 0.725], ["O", 0.6553, 0.9971, 0.6511], ["O", 0.0041, 0.2142, 0.8753], ["O", 0.7763, 0.415, 0.8777], ["La", 0.9426, 0.163, 0.805], ["O", 0.2427, 0.5434, 0.6748], ["O", 0.914, 0.8741, 0.5446], ["O", 0.5136, 0.0618, 0.8229], ["O", 0.497, 0.7391, 0.7552]]}, "structure_after_r2scan": {"lattice_angstrom": [[11.361, 0.0, 0.0], [0.0, 11.361, 0.0], [0.0, 0.0, 32.351]], "sites_fractional": [["Ge", 0.0231, 0.0256, 0.437], ["Ge", 0.2396, 0.223, 0.4444], ["Ge", 0.0316, 0.5201, 0.4389], ["Ge", 0.2274, 0.7293, 0.44], ["Ge", 0.5444, 0.0293, 0.4413], ["Ge", 0.7366, 0.2366, 0.4283], ["Ge", 0.5317, 0.5248, 0.438], ["Ge", 0.7467, 0.7397, 0.4349], ["Ge", 0.1327, 0.3693, 0.399], ["Ge", 0.3818, 0.1213, 0.3996], ["Ge", 0.1257, 0.8737, 0.397], ["Ge", 0.3822, 0.6334, 0.3982], ["Ge", 0.6207, 0.3791, 0.3916], ["Ge", 0.8819, 0.1249, 0.3915], ["Ge", 0.631, 0.8797, 0.3953], ["Ge", 0.8883, 0.6264, 0.3956], ["Ge", 0.0061, 0.2552, 0.3509], ["Ge", 0.2545, 0.9987, 0.353], ["Ge", 0.0022, 0.7542, 0.3506], ["Ge", 0.2562, 0.5008, 0.3539], ["Ge", 0.4955, 0.2493, 0.3511], ["Ge", 0.7545, 0.9989, 0.35], ["Ge", 0.5015, 0.7549, 0.3516], ["Ge", 0.7556, 0.5025, 0.3513], ["Ge", 0.125, 0.125, 0.3073], ["Ge", 0.375, 0.375, 0.3073], ["Ge", 0.125, 0.625, 0.3073], ["Ge", 0.375, 0.875, 0.3073], ["Ge", 0.625, 0.125, 0.3073], ["Ge", 0.875, 0.375, 0.3073], ["Ge", 0.625, 0.625, 0.3073], ["Ge", 0.875, 0.875, 0.3073], ["Ge", 0.0, 0.0, 0.2634], ["Ge", 0.25, 0.25, 0.2634], ["Ge", 0.0, 0.5, 0.2634], ["Ge", 0.25, 0.75, 0.2634], ["Ge", 0.5, 0.0, 0.2634], ["Ge", 0.75, 0.25, 0.2634], ["Ge", 0.5, 0.5, 0.2634], ["Ge", 0.75, 0.75, 0.2634], ["Ge", 0.125, 0.375, 0.2195], ["Ge", 0.375, 0.125, 0.2195], ["Ge", 0.125, 0.875, 0.2195], ["Ge", 0.375, 0.625, 0.2195], ["Ge", 0.625, 0.375, 0.2195], ["Ge", 0.875, 0.125, 0.2195], ["Ge", 0.625, 0.875, 0.2195], ["Ge", 0.875, 0.625, 0.2195], ["Ge", 0.0, 0.25, 0.1756], ["Ge", 0.25, 0.0, 0.1756], ["Ge", 0.0, 0.75, 0.1756], ["Ge", 0.25, 0.5, 0.1756], ["Ge", 0.5, 0.25, 0.1756], ["Ge", 0.75, 0.0, 0.1756], ["Ge", 0.5, 0.75, 0.1756], ["Ge", 0.75, 0.5, 0.1756], ["Ge", 0.125, 0.125, 0.1317], ["Ge", 0.375, 0.375, 0.1317], ["Ge", 0.125, 0.625, 0.1317], ["Ge", 0.375, 0.875, 0.1317], ["Ge", 0.625, 0.125, 0.1317], ["Ge", 0.875, 0.375, 0.1317], ["Ge", 0.625, 0.625, 0.1317], ["Ge", 0.875, 0.875, 0.1317], ["Ge", 0.9953, 0.0009, 0.0883], ["Ge", 0.2508, 0.2516, 0.086], ["Ge", 0.9968, 0.5018, 0.0857], ["Ge", 0.2474, 0.7532, 0.0898], ["Ge", 0.4915, 0.0042, 0.0882], ["Ge", 0.7485, 0.2494, 0.0862], ["Ge", 0.495, 0.5048, 0.0867], ["Ge", 0.7549, 0.7439, 0.0871], ["Ge", 0.1239, 0.3764, 0.0427], ["Ge", 0.3703, 0.1261, 0.0385], ["Ge", 0.1173, 0.8708, 0.0467], ["Ge", 0.3685, 0.6363, 0.045], ["Ge", 0.6154, 0.3739, 0.043], ["Ge", 0.8799, 0.1255, 0.0416], ["Ge", 0.6175, 0.8694, 0.051], ["Ge", 0.8765, 0.6246, 0.0361], ["Ge", 0.0078, 0.2506, 0.9956], ["Ge", 0.2056, 0.0212, 0.0039], ["Ge", 0.0273, 0.7375, 0.9945], ["Ge", 0.2367, 0.5188, 0.0021], ["Ge", 0.521, 0.2302, 0.9947], ["Ge", 0.7237, 0.0063, 0.0094], ["Ge", 0.4986, 0.7604, 0.0027], ["Ge", 0.7664, 0.4617, 0.9988], ["O", 0.7293, 0.2508, 0.6333], ["P", 0.1967, 0.79, 0.8237], ["O", 0.2598, 0.3046, 0.7438], ["O", 0.3288, 0.7813, 0.8269], ["La", 0.2735, 0.4589, 0.8194], ["P", 0.3341, 0.2654, 0.5373], ["O", 0.3262, 0.2686, 0.4874], ["O", 0.4496, 0.9562, 0.7018], ["O", 0.8582, 0.4242, 0.7272], ["P", 0.139, 0.0953, 0.659], ["O", 0.3485, 0.7804, 0.9213], ["O", 0.7857, 0.4214, 0.5224], ["O", 0.1065, 0.0308, 0.6189], ["O", 0.5169, 0.2612, 0.9418], ["O", 0.2775, 0.2381, 0.8173], ["O", 0.9735, 0.476, 0.4878], ["P", 0.7433, 0.5159, 0.9042], ["P", 0.9741, 0.4962, 0.6151], ["O", 0.4213, 0.9924, 0.627], ["O", 0.5501, 0.7605, 0.5203], ["O", 0.5105, 0.6256, 0.5966], ["O", 0.2773, 0.8044, 0.4857], ["O", 0.2575, 0.0276, 0.6763], ["P", 0.7475, 0.966, 0.9201], ["La", 0.6047, 0.4398, 0.8183], ["O", 0.6563, 0.6222, 0.4532], ["La", 0.583, 0.128, 0.6033], ["P", 0.6157, 0.7528, 0.7502], ["O", 0.9577, 0.6259, 0.8307], ["O", 0.4464, 0.2026, 0.55], ["O", 0.6513, 0.1372, 0.9914], ["O", 0.9343, 0.2648, 0.663], ["O", 0.4992, 0.9575, 0.488], ["P", 0.2292, 0.202, 0.7745], ["P", 0.571, 0.5276, 0.6241], ["O", 0.0431, 0.3105, 0.9438], ["O", 0.3144, 0.4688, 0.9602], ["O", 0.1663, 0.8865, 0.7926], ["O", 0.4329, 0.8967, 0.9804], ["O", 0.3732, 0.699, 0.663], ["O", 0.0635, 0.4923, 0.776], ["P", 0.8857, 0.3718, 0.4976], ["P", 0.3947, 0.0413, 0.6701], ["O", 0.8811, 0.3957, 0.6043], ["P", 0.777, 0.3348, 0.7485], ["O", 0.693, 0.4708, 0.948], ["O", 0.6355, 0.4503, 0.5935], ["O", 0.1563, 0.6679, 0.8014], ["O", 0.5033, 0.4768, 0.4873], ["La", 0.0725, 0.6073, 0.9005], ["O", 0.0062, 0.7683, 0.4777], ["O", 0.6502, 0.595, 0.6548], ["La", 0.0227, 0.7977, 0.608], ["P", 0.0759, 0.2721, 0.8981], ["O", 0.9509, 0.9786, 0.8432], ["O", 0.6453, 0.5818, 0.8813], ["O", 0.1686, 0.6895, 0.6417], ["P", 0.8601, 0.2653, 0.6245], ["O", 0.8577, 0.5777, 0.9122], ["O", 0.7165, 0.9123, 0.9638], ["O", 0.393, 0.0031, 0.9127], ["O", 0.1274, 0.8011, 0.8639], ["P", 0.0267, 0.6131, 0.7908], ["O", 0.6563, 0.0563, 0.9064], ["O", 0.5668, 0.1168, 0.764], ["O", 0.1756, 0.1798, 0.8984], ["O", 0.8109, 0.2071, 0.7372], ["O", 0.6684, 0.79, 0.7068], ["La", 0.4053, 0.197, 0.8806], ["La", 0.8192, 0.8442, 0.819], ["O", 0.9535, 0.2686, 0.5141], ["O", 0.581, 0.2295, 0.8337], ["O", 0.9743, 0.5107, 0.6627], ["O", 0.8981, 0.175, 0.5924], ["La", 0.6305, 0.5607, 0.5314], ["O", 0.0097, 0.7961, 0.9453], ["O", 0.7692, 0.867, 0.8903], ["La", 0.5414, 0.8153, 0.6447], ["O", 0.4413, 0.4565, 0.7764], ["O", 0.2135, 0.745, 0.7162], ["O", 0.7159, 0.0601, 0.8177], ["O", 0.129, 0.1191, 0.463], ["O", 0.2517, 0.5779, 0.8756], ["O", 0.2816, 0.0864, 0.7607], ["O", 0.853, 0.3348, 0.9848], ["La", 0.4285, 0.5752, 0.9134], ["O", 0.6318, 0.8662, 0.777], ["O", 0.3792, 0.8831, 0.5462], ["O", 0.1606, 0.9013, 0.5444], ["La", 0.0664, 0.3595, 0.7062], ["P", 0.5116, 0.8842, 0.5286], ["La", 0.0473, 0.9797, 0.9045], ["P", 0.2506, 0.6679, 0.6804], ["O", 0.16, 0.5964, 0.4547], ["O", 0.859, 0.0425, 0.9303], ["O", 0.6492, 0.1363, 0.4587], ["O", 0.696, 0.6545, 0.7666], ["O", 0.8763, 0.953, 0.759], ["O", 0.0518, 0.0645, 0.6929], ["O", 0.1058, 0.3851, 0.8754], ["O", 0.9381, 0.7912, 0.6724], ["P", 0.5913, 0.1095, 0.8109], ["P", 0.2594, 0.8187, 0.5333], ["O", 0.4414, 0.1669, 0.6732], ["O", 0.5479, 0.6658, 0.9661], ["O", 0.9277, 0.6102, 0.5962], ["O", 0.171, 0.2237, 0.6569], ["O", 0.4718, 0.4587, 0.6462], ["O", 0.4369, 0.4096, 0.8635], ["La", 0.3995, 0.9176, 0.7756], ["O", 0.9455, 0.9819, 0.4841], ["O", 0.7932, 0.3415, 0.7959], ["O", 0.8366, 0.338, 0.4535], ["O", 0.582, 0.946, 0.5618], ["La", 0.0491, 0.108, 0.5486], ["La", 0.8285, 0.631, 0.6982], ["P", 0.3574, 0.9011, 0.9394], ["O", 0.9675, 0.6907, 0.7577], ["O", 0.251, 0.7019, 0.5554], ["La", 0.7469, 0.2358, 0.9246], ["O", 0.2292, 0.9372, 0.9563], ["O", 0.0928, 0.1103, 0.9823], ["O", 0.1233, 0.6152, 0.9794], ["O", 0.3331, 0.3925, 0.5528], ["La", 0.7117, 0.0202, 0.718], ["O", 0.6476, 0.3657, 0.739], ["O", 0.2233, 0.2, 0.551], ["La", 0.2915, 0.5362, 0.6008], ["P", 0.9196, 0.8473, 0.4982], ["O", 0.0928, 0.2026, 0.7741], ["O", 0.7909, 0.8163, 0.4821], ["La", 0.447, 0.3701, 0.715], ["O", 0.0953, 0.4598, 0.6004], ["La", 0.0489, 0.8832, 0.7272], ["O", 0.6562, 0.9881, 0.6505], ["O", 0.9646, 0.21, 0.8806], ["O", 0.7566, 0.3981, 0.8801], ["La", 0.9121, 0.147, 0.8066], ["O", 0.2458, 0.5321, 0.6878], ["O", 0.9139, 0.8579, 0.5449], ["O", 0.4904, 0.0355, 0.8299], ["O", 0.4859, 0.7287, 0.7475]]}, "definitions": "The barrier for holes is the channel's valence edge less the insulator's, and that for electrons is the insulator's conduction edge less the channel's. By our own rule, the glass's valence edge passes over one filled level for every 20 anions, which in oxides usually puts it 0.2 to 0.7 eV under the highest, and with nitrogen can put it further. Its conduction edge passes over up to as many empty levels that are spread over fewer than ten atoms.", "run_times": ["r²SCAN and HSE06 on the channel's crystal in our DFT code (8 atoms): 44 s on 16 vCPUs (Intel Xeon).", "melt, quench and vibrations of the glass with PET-MAD, 6 runs (102 atoms): 2,076 to 2,611 s each on 4 vCPUs (AMD EPYC).", "r²SCAN relaxation of the glass in our DFT code, 6 runs (102 atoms): 250 to 768 s each on 16 vCPUs (AMD EPYC, Intel Xeon).", "levels of the glass in our DFT code, once with HSE06 and twice with dielectric-dependent PBE0, 6 runs (102 atoms): 249 to 305 s each on 16 vCPUs (AMD EPYC).", "melt and quench of the insulator on the channel with PET-MAD, 10 runs (230 atoms): 786 to 1,246 s each on 16 vCPUs (AMD EPYC, Intel Xeon).", "r²SCAN relaxation of the stack in our DFT code, 10 runs (230 atoms): 304 to 560 s each on 16 vCPUs (AMD EPYC, Intel Xeon)."]}